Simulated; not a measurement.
{"formula": "V6Fe5Ru", "space_group": "Immm", "property": "plasma frequency and Fermi velocity", "method": {"name": "r²SCAN", "program": "The DFT code and BoltzTraP2 26.3.1", "known_error": "In our tests on 28 metals, its plasma frequencies missed the measured ones by 13% in the median and were mostly too high, most of all in the magnets Fe and FeSn, at 1.7 and 2.6 times the measured."}, "notes": ["BoltzTraP2 interpolated the bands from 4232 irreducible k-points. The sums over the Fermi surface are at 300 K, without spin–orbit coupling. The plasma frequency is Drude's, unscreened. All electrons are taken to have one mean free path λ, which isn't calculated. Correlations that make electrons heavier are left out.", "These are the figures of the magnetic order that is given, and can change much with that order.", "The remaining notes are on the crystal's structure and ground state.", "r²SCAN puts the magnetic metals Cr, Fe and Co too low in energy beside many of their compounds, so one that has been made can seem unstable, most of all where that element is among its competing phases.", "r²SCAN can give a metal moments that are too large, or that the real one lacks, and can choose the wrong order."], "values": {"plasma_frequency_eV": 3.83, "rms_fermi_velocity_1e5_m_per_s": 2.71, "resistivity_times_mean_free_path_1e-16_ohm_m2": 9.79, "lowest_plasma_frequency_eV": 3.38, "highest_plasma_frequency_eV": 4.2, "resistivity_times_mean_free_path_along_best_axis_1e-16_ohm_m2": 8.22, "resistivity_times_mean_free_path_along_worst_axis_1e-16_ohm_m2": 12.3, "spin_polarisation_of_current_percent": 19}, "structure": {"cell": {"a": 4.15, "b": 5.861, "c": 12.482}, "sites": [["V", "4g", 0, 0.2461, 0], ["V", "8l", 0, 0.2518, 0.3319], ["Fe", "2b", 0, 0.5, 0.5], ["Fe", "4i", 0, 0, 0.1666], ["Fe", "4j", 0.5, 0, 0.333], ["Ru", "2c", 0.5, 0.5, 0]], "relaxed_in": "r²SCAN", "starting_structure": "a calculated one from the Alexandria database"}, "ground_state": {"method": "r²SCAN", "program": "dft", "energy_above_hull_meV_per_atom": 107, "magnetic_order": "ferrimagnetic"}, "notes_on_the_results": {"notes": ["The plasma frequency is 4.20 eV along b, 3.85 along a and 3.38 along c, with a root mean square of 3.83.", "The resistivity times λ is 8.22 × 10⁻¹⁶ Ω m² along b, 9.65 along a and 12.3 along c, with a harmonic mean of 9.79.", "The mean plasma frequency is 2.95 eV for the majority spin and 2.43 eV for the minority spin, which add in squares. In these sums the two spins have 0.67 and 0.29 states per eV and atom, with root-mean-square velocities of 2.51 and 3.14 × 10⁵ m/s. With one relaxation time, the current's spin polarisation is 19%, in favour of the majority spin."]}, "run_times": {"this_property": ["r²SCAN single point with band energies, 22 runs (12 atoms, 560 k-points, spin-polarised): from 19 s (bands at 93 k-points) to 75 s (bands at 409 k-points) on 16 vCPUs, summing to 14 min.", "BoltzTraP2, band interpolation and Boltzmann transport, 4 runs (12 atoms, 23 bands): from 9 s (93 irreducible k-points) to 33 s (1,634 irreducible k-points) on 4 vCPUs (AMD EPYC), summing to 69 s.", "BoltzTraP2, band interpolation and Boltzmann transport (12 atoms, 23 bands, 4,232 irreducible k-points): 65 s on 32 vCPUs (Intel Xeon).", "Together these used 4.5 vCPU-hours."]}}